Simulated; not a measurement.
{"formula": "Mn2AuSe4", "space_group": "C2/m", "property": "magnetic ground state among collinear orders", "method": {"name": "r²SCAN", "program": "dft", "known_error": "On metals of V to Ni other than oxides and halides in our tests, it told rightly whether a magnet has a net moment or is an antiferromagnet in 82 of 96, made strong magnets' net moments 14% too large on average, and gave moments to 13 of 22 that have no magnetic order. Its competing phases and elements may have used any of our builds. Put on one zero, their energies agreed within 0.13 meV per atom in nine of ten, but about one magnetic run in fifty ended in another state."}, "notes": ["The moments are spins alone, and a site's is that within a sphere whose radius is about 0.4 of its atom's shortest bond.", "A label such as Se1 counts that element's sites, in the structure's order.", "The values with spin–orbit coupling rest on a further run, with no atom moved and the spins started along c. All the others leave it out.", "The polarisation is averaged over about 0.1 eV.", "Without a U, r²SCAN can turn an insulating sulfide or selenide with moments into a metal, as r²SCAN did GaV₄S₈ in our tests, though most such metals had no gap in HSE06 either.", "r²SCAN can give a metal moments that are too large, or that the real one lacks, and can choose the wrong order."], "caution": "Some of these results are doubtful; see the notes after them.", "structure": {"cell": {"a": 15.187, "b": 3.616, "c": 6.444, "beta": 106.14}, "sites": [["Mn", "4i", 0.2478, 0, 0.7263], ["Au", "2a", 0, 0, 0], ["Se", "4i", 0.1613, 0, 0.03], ["Se", "4i", 0.351, 0, 0.4824]], "relaxed_in": "r²SCAN", "starting_structure": "a calculated one from the Alexandria database"}, "values": {"magnetic_order": "ferromagnetic", "kind_of_order_is_decided_in_this_method": true, "net_moment_μB_per_formula_unit": 7.0, "magnetisation_T": 0.48, "site_moments_μB": {"Mn": 3.61, "Au": -0.03, "Se1": -0.09, "Se2": -0.15}, "spin_polarisation_at_fermi_level_percent": 100, "whole_band_gap_of_the_insulating_spin_eV": 0.89, "with_spin_orbit": {"sizes_of_spin_moments_μB": {"Mn": 3.62, "Se": 0.12}, "net_spin_moment_μB_per_formula_unit": 7.01}, "without_it_on_the_same_k_points": {"sizes_of_spin_moments_μB": {"Mn": 3.61, "Se": 0.12}, "net_spin_moment_μB_per_formula_unit": 7.0}, "list_of_orders": [{"order": "parallel spins", "energy_meV_per_magnetic_atom": 0}, {"order": "spins opposed in none of the Mn–Mn pairs at 3.45 Å, none at 3.95 Å and all at 7.28 Å", "energy_meV_per_magnetic_atom": 6.8}, {"order": "spins opposed in all of the Mn–Mn pairs at 3.45 Å, none at 3.95 Å and all at 7.28 Å", "energy_meV_per_magnetic_atom": 36}, {"order": "spins opposed in half of the Mn–Mn pairs at 3.45 Å, half at 3.95 Å and none at 7.28 Å", "energy_meV_per_magnetic_atom": 40}]}, "ground_state": {"method": "r²SCAN", "program": "dft", "energy_above_hull_meV_per_atom": 59}, "notes_on_the_results": {"notes": ["By their coarse meshes of k-points, the list's energies can be several meV off.", "This is the lowest state found from 17 collinear starts. The list's distances and energies, per Mn, are from rougher runs with fewer k-points, on the structure relaxed from parallel spins. With the two compared states relaxed and with the full k-points, the best other state lies 6.2 meV per Mn higher. The list leaves out further states, from +48 up.", "It is a half-metal, with its gap in the minority spin."]}}